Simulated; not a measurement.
{"formula": "Cs2OsCl6", "space_group": "I4/mmm", "property": "Mössbauer parameters", "of": {"nucleus": "189Os"}, "method": {"name": "r²SCAN+rVV10", "program": "dft", "known_error": "These runs use the DFT code's usual PAW data, as the ground state did."}, "notes": ["The parameters are for atoms at rest. Velocities are for the γ ray of 36.2 keV. The coupling is eQVzz, for the ground level's tabulated quadrupole moment Q of +860 mb (Stone, IAEA, INDC(NDS)-0833, 2021).", "The hyperfine field rests on the calculated magnetic order, leaves out its orbital and dipolar parts, which can be as large, and isn't given as a value. It has hardly been tested at this nucleus, and may be several times off.", "The isomer shift is against a source of ¹⁸⁹Ir, from the density at the nucleus by a straight line that is fitted to the measured shifts of 5 sites. So few sites, none of them in an alloy, make the known error itself unsure, and three of them are complex ions, which we calculated in salts of our own choice. We haven't compared this nucleus's calculated couplings with measured ones.", "Spin–orbit coupling is left out, which can move the gradients at and beside Os. In our tests it moved some heavy elements' by next to nothing, and Bi's in Bi₂Se₃ by over half.", "The gradients are those of the magnetic state, whose order, uneven filling of the orbitals or slight distortion can give a site a gradient or an asymmetry that the structure's symmetry forbids.", "The gradient at Os depends on how its open d shell is filled, which spin–orbit coupling, left out here, can change. In our tests on four salts of Fe with nearly degenerate d orbitals, the splittings were mostly 1.6 to 3 times too large.", "The remaining notes are on the crystal's structure and ground state.", "Without a U, the gap in r²SCAN+rVV10 of a compound with moments on an open d shell can be several times too narrow.", "The magnetic orders were compared without spin–orbit coupling, which is strong on Os, and can change which is lowest.", "r²SCAN+rVV10 can choose the wrong magnetic order, or give one to a crystal that really has none."], "caution": "The crystal's structure or ground state is in some doubt; see the notes after the results.", "structure": {"cell": {"a": 7.111, "c": 10.281}, "sites": [["Cs", "4d", 0, 0.5, 0.25], ["Os", "2a", 0, 0, 0], ["Cl", "4e", 0, 0, 0.2296], ["Cl", "8h", 0.2326, 0.2326, 0]], "relaxed_in": "r²SCAN+rVV10", "starting_structure": "a calculated one from the Open Quantum Materials Database"}, "values": {"sites": {"Os": {"isomer_shift_mm_per_s": 0.96, "quadrupole_coupling_mm_per_s": 27.48, "Vzz_1e21_V_per_m2": 38.6, "asymmetry": 0.09, "Vzz_axis": "at right angles to c", "contact_hyperfine_field_T": null}}}, "ground_state": {"method": "r²SCAN+rVV10", "program": "dft", "energy_above_hull_meV_per_atom": 0, "magnetic_order": "antiferromagnetic"}, "notes_on_the_results": {"notes": ["At Os the calculation gives a contact hyperfine field of size 53.2 T.", "By Löwdin's projections in the DFT code, Os's d orbitals hold 6.35 electrons, and dxy + dx²−y² − (dxz + dyz)/2 − dz² is +0.63, with z along the axis of Vzz. These counts move charge from anions to cations, so they compare only between sites with like neighbours, and to about 0.03 electron. A positive imbalance makes Vzz more positive, but uneven p orbitals, which aren't counted, often outweigh it.", "The remaining notes are on the crystal's structure and ground state.", "By the formula's charges, its Os has four 5d electrons, and in an octahedron spin–orbit coupling usually leaves such an ion with no moment (J = 0). So the real crystal may well have no moments on Os, and no order of them. In our tests K₂OsBr₆ and Ba₂YIrO₆ kept their moments even with the coupling, though both are really non-magnetic (Warzanowski et al., doi:10.1103/PhysRevB.108.125120, 2023; and Hammerath et al., arXiv:1707.06027, 2017)."]}, "run_times": {"this_property": ["r²SCAN+rVV10 single point with electric field gradients (36 atoms, 48 k-points, spin-polarised): 3.6 min on 16 vCPUs (Intel Xeon).", "r²SCAN+rVV10 single point (36 atoms, 48 k-points, spin-polarised): 66 min on 16 vCPUs (Intel Xeon).", "Together these used 18 vCPU-hours."]}}